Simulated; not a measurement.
{"formula": "TlAg2AsS4", "space_group": "I222", "property": "Bader charges", "method": {"name": "r²SCAN, with Bader's analysis of the density", "program": "our DFT code", "known_error": "In our tests on over 100 crystals, our DFT code's and VASP's mean charges of an element differed by 0.01 e in the median, and by about 0.3 e at most, in perchlorates, where our DFT code's match a calculation with all the electrons."}, "notes": ["A Bader charge is not an oxidation state: in a salt it's usually smaller, and in an alloy it also counts how the atoms share the space.", "Our own script averages the atoms' charges, and gives any maximum of the density on a bond between two like atoms of a non-metal or metalloid to those atoms.", "The values leave out spin–orbit coupling.", "The remaining notes are on the crystal's structure and ground state.", "r²SCAN puts Cu's and Ag's filled d levels too high, so such a compound's gap is typically 0.6 to 1.1 eV too narrow, and can close."], "values": {"mean_charges_e": {"Tl": 0.67, "Ag": 0.45, "As": 1.18, "S": -0.68}, "mean_basin_volumes_Å3": {"Tl": 28.7, "Ag": 21.6, "As": 14.3, "S": 26.2}}, "structure": {"cell": {"a": 6.71, "b": 6.933, "c": 8.214}, "sites": [["Tl", "2a", 0, 0, 0], ["Ag", "4j", 0, 0.5, 0.1972], ["As", "2c", 0, 0, 0.5], ["S", "8k", 0.1882, 0.1866, 0.3502]], "relaxed_in": "r²SCAN", "starting_structure": "a calculated one from the Alexandria database"}, "ground_state": {"method": "r²SCAN", "program": "our DFT code", "energy_above_hull_meV_per_atom": 0, "magnetic_order": "none"}, "run_times": {"this_property": ["Our DFT code, r²SCAN single point with Bader charges (8 atoms, 192 k-points): 20 s on 4 vCPUs (Intel Xeon)."]}}